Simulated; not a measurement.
{"material": "amorphous SiO₂/largely crystalline HfO₂ with an oxide layer of 75% La and 25% Rb", "family": "dipole layers between amorphous silica and largely crystalline hafnia", "design": {"dopant": "Rb", "codopant": "La", "share": 75}, "added_cations_1e14_per_cm2": {"La": 5.44, "Rb": 1.81}, "method": "Learned potentials made this structure. NEP89 quenched the two films, and PET-MAD relaxed them, and then, with every mass set to 25 u, melted the middle of the stack at 5000 K, held it at 3200 K for 4.5 ps, cooled it to 1400 K in 9 ps and then to 100 K, and relaxed it. r²SCAN at 500 eV (PAW, Γ point, dipole correction) then relaxed it for up to 12 steps, towards 0.12 eV/Å. Atoms tagged 0 stayed where the potentials put them, and those tagged 2 moved as one body. The undoped stacks' and crystalline oxides' values were calculated beforehand in the DFT code, with the same PAW files. A threshold shift is the vacuum step of a blank, which is the same stack with a layer of HfO₂, less this stack's.", "check_against_measurements": "This method missed its check: for six elements, differences between mean shifts were 0.32 V off, where 0.25 was allowed and predicting no change gives 0.44. That supports a large change's direction, and not its size. The other quantities are unchecked. No measured shift was compared for Rb.", "limits": "There is no silicon channel, gate metal or fixed charge, and the layer was put at the interface by hand. The potentials have no explicit long-range electrostatics. PET-MAD's energies favour large dipoles more than r²SCAN's do, so it probably exaggerates differences between layers. The slab's free faces can set its gap. The melt's height is fixed by an assumed volume for each oxide, which the added thickness mostly repeats.", "note": "This is one small glass. Its step scatters from glass to glass by 0.6 to 1.2 V, depending on the layer, so only the mean of many is a prediction. A state's shares are as the DFT code divides it among the atoms, and another division would give other shares.", "zero_of_the_shifts": "The blank only adds HfO₂ to HfO₂, which should shift nothing, yet its vacuum step lies 0.26 ± 0.05 V from that of the stack with no layer, for an unknown cause. So the zero of these shifts is unsure by about that much, and those from the blank were mostly more negative than the measured ones.", "threshold_shift_of_all_cells_V": {"mean": -1.153, "standard_error": 0.085, "cells": 126, "mean_from_the_stack_with_no_layer": -0.885}, "r2SCAN": {"vacuum_step_hafnia_less_silica_eV": -0.211, "slab_gap_eV": 3.8, "highest_filled_state_shares": {"O": 0.95, "Si": 0.0, "Hf": 0.04, "La": 0.01, "Rb": 0.0}, "lowest_empty_state_shares": {"O": 0.55, "Si": 0.05, "Hf": 0.23, "La": 0.1, "Rb": 0.06}, "threshold_shift_V": -1.716, "largest_force_left_eV_per_angstrom": 0.082, "dopants": {"La": {"effective_coordination_number": 4.94, "oxygen_bond_angstrom": 2.387, "share_of_its_oxygens_on_Si": 0.07, "share_of_its_oxygens_on_Hf": 0.81}, "Rb": {"effective_coordination_number": 5.76, "oxygen_bond_angstrom": 2.967, "share_of_its_oxygens_on_Si": 0.5, "share_of_its_oxygens_on_Hf": 0.42}}, "Si_O_Si_bridges": 45, "oxygens_on_one_Si": 6, "O_O_bonds": 0}, "structure_from_the_learned_potentials": {"cell_angstrom": [10.5, 10.5, 29.0], "elements": "O O O O Si O O Si Si Si O O Si O O O O Si Si O O O O O Si Si O Si O O O O O Si Si Si O Si Si Si Si O O O O O O Si O O O O O O O O O O Si Si Si O O Si O O Si O O O Si O O O O O Hf O O Hf O O O O Hf O O O O O O O Hf O Hf O Hf O O Hf O O Hf Hf Hf Hf O Hf Hf O O Hf O O Hf O O O O O O Hf Hf O Hf O O O O O Hf Hf Hf O O Hf O Hf O O Hf O O O O La O Rb O La O La O O La La Rb La O O O O", "tags": "101101000001100010010001011001010111111110001101100101011110111010010001211112222122122111112211122211121112211212122121211121121212222212211222111111111111111111", "positions_angstrom": [[2.196, 5.902, 10.318], [8.428, 9.501, 7.177], [1.192, 2.603, 9.438], [2.387, 5.638, 13.388], [6.46, 1.243, 5.7], [8.945, 8.57, 11.447], [7.334, 5.438, 5.418], [0.918, 10.482, 6.215], [5.293, 10.36, 7.945], [8.407, 6.592, 5.876], [3.147, 2.494, 5.784], [10.013, 6.596, 12.669], [7.721, 9.364, 10.718], [2.041, 4.934, 5.754], [6.105, 4.55, 7.667], [6.341, 0.931, 7.293], [5.241, 0.008, 9.563], [0.314, 2.493, 8.027], [7.405, 8.448, 7.872], [2.313, 9.947, 9.86], [0.814, 1.424, 6.937], [8.409, 8.034, 5.045], [5.873, 8.886, 7.484], [4.71, 5.509, 9.562], [0.693, 5.272, 6.622], [5.255, 0.062, 11.186], [5.512, 1.536, 11.835], [3.574, 0.929, 5.829], [9.287, 2.164, 8.42], [5.078, 2.936, 9.757], [3.861, 0.274, 7.304], [3.759, 3.614, 12.007], [2.281, 0.068, 5.317], [1.005, 9.514, 9.031], [3.795, 6.346, 10.584], [2.543, 4.052, 13.05], [6.325, 4.059, 11.832], [0.892, 6.466, 9.463], [9.282, 1.221, 9.755], [9.106, 6.864, 11.403], [2.82, 9.071, 11.174], [7.872, 6.982, 7.368], [10.147, 10.115, 5.266], [5.003, 0.852, 5.031], [6.462, 9.571, 11.704], [0.728, 8.054, 9.598], [0.218, 3.897, 7.286], [5.137, 3.05, 11.394], [1.546, 1.141, 11.826], [9.927, 5.966, 5.85], [1.153, 6.205, 7.849], [7.573, 6.303, 11.621], [7.592, 0.254, 5.04], [1.809, 8.51, 12.292], [3.555, 4.084, 7.794], [7.982, 0.417, 10.258], [4.46, 5.519, 17.374], [6.317, 5.656, 13.967], [0.951, 2.403, 11.079], [6.264, 4.364, 6.036], [6.243, 5.628, 12.369], [10.332, 0.015, 9.523], [9.899, 6.103, 10.141], [4.898, 4.13, 8.708], [9.776, 2.116, 11.044], [6.743, 2.852, 5.586], [3.355, 4.049, 6.169], [1.215, 3.666, 12.098], [0.94, 9.397, 7.419], [4.732, 4.597, 5.48], [8.635, 9.6, 5.568], [7.451, 8.419, 9.465], [4.575, 9.454, 22.154], [8.758, 7.422, 20.357], [9.924, 0.059, 17.078], [0.824, 0.388, 20.015], [0.85, 2.416, 19.935], [7.344, 0.707, 23.914], [2.046, 9.452, 21.948], [0.804, 2.454, 23.536], [7.344, 7.71, 23.925], [5.859, 6.805, 19.616], [7.344, 4.203, 23.92], [4.901, 4.208, 23.962], [1.033, 9.599, 16.452], [4.9, 7.702, 23.965], [4.58, 2.456, 22.149], [0.642, 4.249, 20.541], [4.49, 2.693, 17.226], [2.486, 9.495, 17.824], [7.509, 2.7, 17.369], [10.186, 6.219, 15.247], [6.049, 2.455, 23.543], [9.822, 9.453, 22.157], [6.08, 4.1, 17.339], [7.451, 8.822, 18.203], [7.731, 2.404, 19.556], [4.902, 0.706, 23.965], [7.295, 5.963, 21.965], [6.048, 9.454, 23.546], [2.877, 3.323, 14.466], [0.481, 9.014, 14.572], [0.731, 6.149, 16.984], [0.799, 5.955, 23.539], [4.276, 2.387, 19.379], [3.989, 5.997, 19.335], [0.816, 8.132, 20.049], [3.461, 7.704, 22.434], [6.044, 5.955, 23.546], [9.79, 5.844, 18.49], [5.898, 8.148, 15.596], [8.708, 7.706, 22.447], [9.691, 2.378, 18.857], [7.294, 9.456, 21.961], [7.664, 5.956, 19.56], [4.578, 5.956, 22.146], [10.156, 4.208, 23.967], [3.608, 0.619, 20.286], [2.097, 7.708, 23.912], [5.966, 1.264, 19.325], [9.824, 5.958, 22.153], [0.435, 6.141, 20.105], [2.268, 9.485, 19.788], [3.68, 4.207, 20.267], [3.464, 4.206, 22.431], [9.408, 1.43, 14.261], [1.024, 4.06, 16.61], [2.051, 2.457, 21.948], [8.349, 0.669, 20.372], [2.097, 4.201, 23.905], [2.528, 2.798, 16.438], [3.466, 0.705, 22.431], [8.712, 4.206, 22.446], [10.157, 0.706, 23.965], [9.827, 2.458, 22.153], [0.802, 9.452, 23.538], [3.611, 7.89, 20.245], [8.714, 0.706, 22.443], [2.097, 0.702, 23.902], [5.999, 3.892, 19.243], [0.99, 7.108, 13.938], [2.048, 5.961, 21.952], [10.155, 7.703, 23.969], [7.299, 2.46, 21.959], [3.719, 7.935, 10.394], [4.42, 6.65, 15.213], [8.343, 4.233, 20.342], [8.997, 3.997, 13.201], [7.302, 5.701, 17.478], [9.689, 2.198, 16.42], [2.132, 7.183, 15.728], [5.968, 9.389, 19.837], [2.006, 6.095, 18.715], [4.758, 6.238, 11.952], [9.525, 9.49, 19.226], [7.991, 7.637, 16.34], [5.504, 0.344, 15.121], [10.401, 0.023, 12.939], [3.928, 10.027, 11.9], [2.333, 2.452, 18.574], [10.446, 8.063, 17.247], [1.642, 1.138, 15.976]]}, "structure_after_r2SCAN": {"cell_angstrom": [10.5, 10.5, 29.0], "elements": "O O O O Si O O Si Si Si O O Si O O O O Si Si O O O O O Si Si O Si O O O O O Si Si Si O Si Si Si Si O O O O O O Si O O O O O O O O O O Si Si Si O O Si O O Si O O O Si O O O O O Hf O O Hf O O O O Hf O O O O O O O Hf O Hf O Hf O O Hf O O Hf Hf Hf Hf O Hf Hf O O Hf O O Hf O O O O O O Hf Hf O Hf O O O O O Hf Hf Hf O O Hf O Hf O O Hf O O O O La O Rb O La O La O O La La Rb La O O O O", "tags": "101101000001100010010001011001010111111110001101100101011110111010010001211112222122122111112211122211121112211212122121211121121212222212211222111111111111111111", "positions_angstrom": [[2.197, 5.905, 10.319], [8.428, 9.501, 7.177], [1.224, 2.592, 9.394], [2.541, 5.462, 13.244], [6.46, 1.243, 5.7], [8.974, 8.478, 11.409], [7.334, 5.438, 5.418], [0.918, 10.482, 6.215], [5.293, 10.36, 7.945], [8.407, 6.592, 5.876], [3.147, 2.494, 5.784], [10.003, 6.379, 12.481], [7.754, 9.311, 10.721], [2.041, 4.934, 5.754], [6.105, 4.55, 7.667], [6.341, 0.931, 7.293], [5.264, -0.036, 9.557], [0.314, 2.493, 8.027], [7.405, 8.448, 7.872], [2.379, 9.865, 9.79], [0.814, 1.424, 6.937], [8.409, 8.034, 5.045], [5.873, 8.886, 7.484], [4.719, 5.452, 9.605], [0.693, 5.272, 6.622], [5.295, -0.003, 11.184], [5.566, 1.48, 11.777], [3.574, 0.929, 5.829], [9.287, 2.164, 8.42], [5.166, 2.853, 9.627], [3.861, 0.274, 7.304], [3.776, 3.544, 11.737], [2.281, 0.068, 5.317], [1.025, 9.483, 9.025], [3.811, 6.297, 10.62], [2.638, 3.889, 12.878], [6.36, 3.983, 11.702], [0.896, 6.45, 9.448], [9.296, 1.184, 9.738], [9.088, 6.77, 11.266], [2.896, 9.003, 11.105], [7.872, 6.982, 7.368], [10.147, 10.115, 5.266], [5.003, 0.852, 5.031], [6.496, 9.506, 11.702], [0.706, 8.035, 9.596], [0.218, 3.897, 7.286], [5.194, 2.96, 11.259], [1.634, 1.07, 11.708], [9.927, 5.966, 5.85], [1.153, 6.205, 7.849], [7.551, 6.25, 11.461], [7.592, 0.254, 5.04], [1.883, 8.376, 12.182], [3.555, 4.084, 7.794], [8.018, 0.356, 10.246], [4.607, 5.133, 17.012], [6.494, 5.469, 13.861], [0.99, 2.329, 11.018], [6.264, 4.364, 6.036], [6.306, 5.529, 12.274], [10.372, 0.001, 9.505], [9.871, 6.052, 9.982], [4.898, 4.13, 8.708], [9.822, 2.06, 11.016], [6.743, 2.852, 5.586], [3.355, 4.049, 6.169], [1.237, 3.585, 12.033], [0.94, 9.397, 7.419], [4.732, 4.597, 5.48], [8.635, 9.6, 5.568], [7.459, 8.394, 9.455], [4.73, 8.936, 21.754], [8.95, 6.872, 19.954], [10.112, -0.354, 16.798], [0.982, -0.108, 19.691], [0.989, 1.91, 19.595], [7.499, 0.189, 23.513], [2.201, 8.934, 21.547], [0.959, 1.936, 23.136], [7.499, 7.192, 23.525], [6.011, 6.335, 19.229], [7.499, 3.685, 23.52], [5.056, 3.69, 23.562], [1.157, 9.126, 16.12], [5.056, 7.184, 23.564], [4.735, 1.938, 21.748], [0.802, 3.746, 20.184], [4.604, 2.269, 16.811], [2.636, 9.104, 17.458], [7.621, 2.276, 16.966], [10.35, 5.759, 14.94], [6.204, 1.937, 23.142], [9.978, 8.935, 21.756], [6.191, 3.689, 16.937], [7.601, 8.366, 17.832], [7.838, 1.919, 19.184], [5.057, 0.188, 23.564], [7.45, 5.445, 21.564], [6.203, 8.936, 23.145], [3.048, 3.052, 14.188], [0.262, 8.625, 14.319], [0.878, 5.696, 16.689], [0.954, 5.437, 23.138], [4.388, 1.895, 18.954], [4.146, 5.512, 18.985], [0.996, 7.615, 19.654], [3.616, 7.186, 22.033], [6.199, 5.437, 23.145], [9.968, 5.304, 18.092], [6.063, 7.926, 15.321], [8.863, 7.188, 22.047], [9.802, 1.884, 18.555], [7.449, 8.938, 21.56], [7.792, 5.46, 19.156], [4.733, 5.438, 21.745], [10.311, 3.69, 23.567], [3.792, 0.107, 19.886], [2.252, 7.19, 23.511], [6.087, 0.802, 18.814], [9.979, 5.44, 21.752], [0.558, 5.638, 19.755], [2.421, 8.99, 19.413], [3.816, 3.684, 19.866], [3.619, 3.688, 22.03], [9.264, 1.148, 14.066], [1.198, 3.605, 16.26], [2.206, 1.939, 21.547], [8.409, 0.157, 19.974], [2.252, 3.683, 23.504], [2.644, 2.291, 16.044], [3.621, 0.187, 22.031], [8.867, 3.688, 22.045], [10.312, 0.188, 23.565], [9.982, 1.94, 21.753], [0.958, 8.934, 23.137], [3.765, 7.397, 19.852], [8.869, 0.188, 22.042], [2.252, 0.184, 23.501], [6.122, 3.452, 18.834], [1.029, 6.845, 13.691], [2.203, 5.443, 21.552], [10.31, 7.185, 23.569], [7.454, 1.942, 21.558], [3.816, 7.875, 10.347], [4.519, 6.508, 14.99], [8.469, 3.74, 19.945], [8.998, 3.824, 13.184], [7.46, 5.244, 17.077], [9.842, 1.819, 16.184], [2.165, 7.066, 15.45], [6.111, 8.938, 19.448], [2.165, 5.603, 18.353], [4.806, 6.18, 11.976], [9.674, 8.994, 18.877], [8.172, 7.211, 15.925], [6.246, 0.151, 15.388], [10.532, -0.12, 12.871], [3.962, 9.959, 11.873], [2.439, 1.905, 18.165], [10.525, 7.61, 16.944], [1.711, 0.666, 15.438]]}, "run_times": ["melt and quench of 2 cells with the learned potential PET-MAD, 64 runs (162 atoms): 1,971 to 5,144 s each on 4 vCPUs (AMD EPYC, Intel Xeon).", "r²SCAN relaxation, 126 runs (162 atoms): 99 to 1,410 s each on 16 vCPUs (AMD EPYC, Intel Xeon).", "HSE06 single point, 4 runs (162 atoms): 381 to 1,614 s each on 16 vCPUs (AMD EPYC, Intel Xeon)."]}